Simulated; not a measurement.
{"formula": "InB3O6", "space_group": "C2", "property": "electronic permittivity and Born charges", "method": {"name": "HSE06 perturbation theory, with the ions held, on the structure from r²SCAN", "program": "dft", "known_error": "In our tests of HSE06 on 19 crystals without moments, the electronic permittivity was typically 2% from the measured one, and at worst 35% too low."}, "notes": ["The indices and the reflectance, at normal incidence, hold well below the gap and above the vibrations, and the polarisability is by Clausius and Mossotti's relation. A single permittivity is a mean over directions, and the single index and the reflectance follow from the mean electronic permittivity. The principal indices are listed lowest first, and the birefringence is their spread.", "Tensors have x along a and y in the plane of a and b, and a Born tensor is that of the atom at its site's listed position, with a row for each direction of the field. An element's sites are numbered in the structure's order.", "The structure's stability wasn't tested in HSE06.", "The remaining notes are on the crystal's structure and ground state.", "The gap in r²SCAN is typically 20 to 30% too narrow, by our tests."], "structure": {"cell": {"a": 6.169, "b": 5.973, "c": 6.522, "beta": 93.1}, "sites": [["In", "2a", 0, 0, 0], ["B", "2b", 0, 0.9042, 0.5], ["B", "4c", 0.2184, 0.2054, 0.7054], ["O", "4c", 0.0514, 0.0472, 0.6829], ["O", "4c", 0.1851, 0.7701, 0.4622], ["O", "4c", 0.2475, 0.7648, 0.0918]], "relaxed_in": "r²SCAN", "starting_structure": "a calculated one, made by putting other elements into a structure from the Materials Project or the Crystallography Open Database and relaxing it with the learned potential PET-OMat"}, "values": {"electronic_permittivity": 2.58, "refractive_index": 1.61, "principal_refractive_indices": [1.569, 1.572, 1.673], "birefringence": 0.104, "reflectance_below_the_gap": 0.054, "electronic_polarisability_Å3_per_formula_unit": 9.87, "electronic_permittivity_tensor": [[2.54, 0, -0.13], [0, 2.46, 0], [-0.13, 0, 2.73]], "born_charges_e": [{"site": "In", "mean": 3.33, "tensor": [[3.37, 0, -0.25], [0, 3.26, 0], [-0.12, 0, 3.38]]}, {"site": "B1", "mean": 2.71, "tensor": [[2.69, 0, 0.13], [0, 2.56, 0], [-0.46, 0, 2.89]]}, {"site": "B2", "mean": 2.06, "tensor": [[1.77, 0.93, -0.3], [1.0, 1.6, 0.08], [-0.26, 0.13, 2.79]]}, {"site": "O1", "mean": -1.76, "tensor": [[-1.53, -0.8, -0.21], [-0.82, -1.68, -0.46], [-0.11, -0.48, -2.07]]}, {"site": "O2", "mean": -1.6, "tensor": [[-1.74, 0.72, 0.64], [0.72, -1.29, -0.43], [0.74, -0.43, -1.77]]}, {"site": "O3", "mean": -1.72, "tensor": [[-1.53, 0.67, -0.07], [0.68, -1.54, 0.28], [-0.08, 0.29, -2.08]]}]}, "ground_state": {"method": "r²SCAN", "program": "dft", "energy_above_hull_meV_per_atom": 43, "magnetic_order": "none"}, "run_times": {"this_property": ["HSE06 single point (10 atoms, 24 k-points): 8 s on 16 vCPUs (Intel Xeon).", "HSE06 DFPT permittivity and Born charges with their ground state (10 atoms, 24 k-points, further k-points of its own for the field's response): 34 s on 16 vCPUs (Intel Xeon).", "Together these used 11 vCPU-minutes."]}}